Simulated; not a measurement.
{"material": "amorphous SiO₂/largely crystalline HfO₂ with an oxide layer of 75% Gd and 25% In", "family": "dipole layers between amorphous silica and largely crystalline hafnia", "design": {"dopant": "Gd", "codopant": "In", "share": 25}, "added_cations_1e14_per_cm2": {"Gd": 5.44, "In": 1.81}, "method": "Learned potentials made this structure. NEP89 quenched the two films, and PET-MAD relaxed them, and then, with every mass set to 25 u, melted the middle of the stack at 5000 K, held it at 3200 K for 4.5 ps, cooled it to 1400 K in 9 ps and then to 100 K, and relaxed it. r²SCAN in VASP at 420 eV (PAW, Γ point, dipole correction) then relaxed it for up to 12 steps, towards 0.12 eV/Å. Atoms tagged 0 stayed where the potentials put them, and those tagged 2 moved as one body. A threshold shift is the vacuum step of a blank, which is the same stack with a layer of HfO₂, less this stack's. The learned potential is poor for open 4f shells, so it melted Y in place of Gd, and only the DFT relaxation tells the two apart. There Gd is trivalent, with its 4f electrons held in the core, so their levels are left out of the gap. Our DFT code has no PAW file of Eu, Gd or Yb with 4f in the core, so VASP calculated these cells. The undoped ones are our DFT code's.", "check_against_measurements": "This method missed its check: for six elements, differences between mean shifts were 0.32 V off, where 0.25 was allowed and predicting no change gives 0.44. That supports a large change's direction, and not its size. The other quantities are unchecked. Measured with Gd alone, in other stacks: about −0.35 V from a cap of unknown dose, though +0.11 V without the gate's silicon overlayer (Caraveo-Frescas et al., Applied Physics Letters, 2012). No measured shift was compared for In.", "limits": "There is no silicon channel, gate metal or fixed charge, and the layer was put at the interface by hand. The potentials have no explicit long-range electrostatics. PET-MAD's energies favour large dipoles more than r²SCAN's do, so it probably exaggerates differences between layers. The slab's free faces can set its gap. The melt's height is fixed by an assumed volume for each oxide, which the added thickness mostly repeats.", "note": "This is one small glass. Its step scatters from glass to glass by 0.6 to 1.2 V, depending on the layer, so only the mean of many is a prediction. A state's shares are of its weight inside VASP's PAW spheres, and another division would give other shares.", "zero_of_the_shifts": "The blank only adds HfO₂ to HfO₂, which should shift nothing, yet its vacuum step lies 0.26 ± 0.05 V from that of the stack with no layer, for an unknown cause. So the zero of these shifts is unsure by about that much, and those from the blank were mostly more negative than the measured ones.", "threshold_shift_of_all_cells_V": {"mean": -0.324, "standard_error": 0.075, "cells": 127, "mean_from_the_stack_with_no_layer": -0.064}, "r2SCAN": {"vacuum_step_hafnia_less_silica_eV": -0.865, "slab_gap_eV": 3.355, "highest_filled_state_shares": {"Si": 0.0, "O": 0.93, "Hf": 0.01, "In": 0.05, "Gd": 0.01}, "lowest_empty_state_shares": {"Si": 0.0, "O": 0.14, "Hf": 0.86, "In": 0.0, "Gd": 0.01}, "threshold_shift_V": -0.383, "largest_force_left_eV_per_angstrom": 0.073, "dopants": {"Gd": {"effective_coordination_number": 5.32, "oxygen_bond_angstrom": 2.296, "share_of_its_oxygens_on_Si": 0.25, "share_of_its_oxygens_on_Hf": 0.71}, "In": {"effective_coordination_number": 4.57, "oxygen_bond_angstrom": 2.141, "share_of_its_oxygens_on_Si": 0.25, "share_of_its_oxygens_on_Hf": 0.38}}, "Si_O_Si_bridges": 45, "oxygens_on_one_Si": 6, "O_O_bonds": 0}, "structure_from_the_learned_potentials": {"cell_angstrom": [10.5, 10.5, 29.0], "elements": "Si O O O O O O Si O Si O O Si O Si Si O O O O O O O Si O Si Si Si O Si O O Si O Si O O O Si Si O O O O O O Si Si O O O O O O Si Si O O O O O Si Si O O O O Si O Si O Si Hf O O Hf O O Hf Hf Hf O O Hf O O Hf O O O O O O Hf Hf O O Hf O O O O O O O O Hf O O Hf O O Hf Hf O O Hf O O O O O O Hf O Hf O O O Hf O O O Hf Hf Hf Hf O O O O O Hf Hf O In O O O Gd Gd O O O Gd In Gd O O Gd O O O Gd", "tags": "11101010101011101001100101010110001111101001011000011100110100110100000121111222111222112121221211121112111222122122121122212111121221212121222211111111111111111111", "positions_angstrom": [[5.054, 3.431, 13.181], [2.503, 10.158, 11.25], [10.226, 1.782, 14.045], [4.388, 4.452, 6.002], [1.714, 7.682, 11.896], [7.135, 4.186, 5.935], [1.03, 9.636, 14.608], [8.097, 5.47, 6.31], [6.27, 2.324, 12.672], [2.338, 1.19, 5.746], [6.269, 1.35, 9.831], [5.652, 2.505, 7.379], [5.436, 7.223, 9.588], [6.915, 6.551, 9.814], [8.804, 4.05, 11.572], [0.326, 8.301, 8.371], [9.398, 7.228, 11.667], [5.387, 7.601, 7.979], [7.51, 8.94, 6.913], [6.284, 10.38, 12.206], [3.174, 5.704, 12.874], [2.685, 3.723, 7.714], [7.8, 0.941, 7.503], [1.221, 3.468, 10.803], [9.202, 10.196, 5.357], [5.864, 1.251, 11.442], [0.176, 9.542, 5.689], [8.398, 6.821, 12.908], [9.549, 5.746, 5.609], [2.91, 1.166, 10.965], [8.316, 5.187, 12.672], [5.148, 8.707, 5.718], [6.307, 1.23, 8.151], [0.181, 9.492, 7.303], [1.51, 8.918, 10.952], [4.876, 4.184, 11.713], [9.485, 8.083, 9.205], [4.259, 6.293, 10.237], [7.367, 5.199, 9.046], [5.132, 10.328, 5.974], [4.477, 7.619, 15.31], [1.743, 5.409, 5.774], [5.978, 4.854, 8.216], [2.407, 4.548, 10.699], [0.517, 6.892, 7.581], [3.276, 1.633, 9.471], [3.709, 5.267, 11.393], [0.481, 6.482, 6.007], [0.49, 7.967, 5.221], [2.345, 2.781, 5.288], [3.814, 0.568, 5.428], [7.933, 9.291, 10.783], [1.592, 8.569, 9.349], [10.474, 4.299, 11.45], [2.765, 4.144, 6.144], [6.256, 7.944, 6.649], [8.014, 4.249, 10.169], [5.457, 8.51, 10.595], [8.501, 5.274, 7.886], [4.292, 1.332, 11.692], [6.557, 0.323, 5.311], [7.849, 10.387, 6.242], [6.636, 8.898, 11.643], [0.01, 9.567, 11.144], [1.267, 0.123, 5.117], [0.962, 2.794, 9.35], [5.297, 0.058, 7.6], [2.272, 2.344, 8.459], [1.971, 1.234, 7.33], [5.749, 4.013, 6.825], [7.004, 6.656, 6.03], [9.329, 8.558, 10.726], [10.013, 2.257, 23.448], [9.813, 0.248, 19.345], [7.248, 4.048, 20.253], [10.127, 2.868, 15.758], [7.201, 2.617, 18.099], [3.615, 4.006, 23.875], [2.172, 7.505, 22.353], [4.763, 5.754, 23.441], [3.24, 3.971, 18.349], [1.781, 2.152, 11.67], [4.745, 7.667, 19.57], [10.011, 5.756, 23.457], [6.013, 5.755, 21.856], [6.055, 0.504, 23.822], [0.535, 1.942, 19.692], [4.746, 4.356, 19.69], [8.863, 7.508, 23.883], [9.293, 7.173, 14.229], [8.866, 0.513, 23.883], [4.544, 2.304, 18.21], [8.864, 4.005, 23.878], [4.762, 9.252, 23.447], [8.406, 0.863, 18.067], [0.762, 9.25, 21.871], [6.968, 0.713, 20.112], [8.664, 4.261, 18.682], [9.84, 8.109, 16.864], [0.806, 4.008, 23.821], [7.365, 7.561, 20.195], [9.755, 2.478, 18.002], [10.15, 3.87, 20.013], [3.29, 9.253, 22.059], [9.682, 6.159, 18.839], [7.014, 7.68, 12.682], [2.877, 9.094, 19.512], [8.542, 2.258, 22.059], [0.806, 0.507, 23.821], [7.428, 7.507, 22.35], [2.01, 0.34, 20.205], [3.614, 7.505, 23.874], [10.014, 9.256, 23.458], [5.92, 5.995, 19.713], [8.541, 9.259, 22.072], [3.287, 5.755, 22.058], [9.714, 9.285, 15.179], [0.769, 2.256, 21.866], [2.221, 4.142, 20.268], [2.322, 9.248, 17.673], [0.761, 5.76, 21.87], [3.293, 2.254, 22.065], [6.056, 4.012, 23.822], [5.888, 2.515, 19.677], [3.615, 0.503, 23.878], [6.125, 9.292, 19.694], [1.954, 2.384, 18.457], [6.911, 5.468, 18.093], [0.324, 4.494, 14.835], [7.429, 0.508, 22.355], [1.827, 7.437, 20.161], [8.54, 5.758, 22.068], [6.054, 7.501, 23.817], [0.907, 5.578, 19.79], [7.426, 4.008, 22.35], [8.322, 1.472, 13.594], [4.762, 2.255, 23.454], [9.222, 0.333, 16.389], [6.016, 2.261, 21.871], [8.932, 4.528, 16.681], [0.805, 7.507, 23.831], [6.016, 9.251, 21.864], [2.177, 4.004, 22.349], [2.178, 0.504, 22.35], [3.726, 2.829, 13.821], [3.888, 5.738, 14.97], [8.69, 2.508, 11.916], [1.777, 6.773, 15.119], [5.686, 4.481, 14.272], [2.052, 1.335, 14.125], [3.086, 0.875, 17.288], [1.682, 5.313, 17.928], [7.519, 9.451, 18.249], [3.464, 0.18, 15.33], [0.973, 6.138, 13.194], [2.78, 8.696, 15.469], [9.293, 8.369, 18.925], [4.511, 10.232, 19.077], [7.94, 2.563, 15.199], [0.101, 6.065, 16.439], [4.286, 4.602, 16.709], [1.478, 2.069, 16.016], [8.471, 10.026, 13.823], [6.592, 4.078, 16.261]]}, "structure_after_r2SCAN": {"cell_angstrom": [10.5, 10.5, 29.0], "elements": "Si O O O O O O Si O Si O O Si O Si Si O O O O O O O Si O Si Si Si O Si O O Si O Si O O O Si Si O O O O O O Si Si O O O O O O Si Si O O O O O Si Si O O O O Si O Si O Si Hf O O Hf O O Hf Hf Hf O O Hf O O Hf O O O O O O Hf Hf O O Hf O O O O O O O O Hf O O Hf O O Hf Hf O O Hf O O O O O O Hf O Hf O O O Hf O O O Hf Hf Hf Hf O O O O O Hf Hf O In O O O Gd Gd O O O Gd In Gd O O Gd O O O Gd", "tags": "11101010101011101001100101010110001111101001011000011100110100110100000121111222111222112121221211121112111222122122121122212111121221212121222211111111111111111111", "positions_angstrom": [[5.13, 3.499, 13.083], [2.5, 10.222, 11.187], [10.305, 1.776, 13.932], [4.388, 4.452, 6.002], [1.782, 7.745, 11.86], [7.135, 4.186, 5.935], [1.144, 9.64, 14.517], [8.097, 5.47, 6.31], [6.316, 2.366, 12.603], [2.338, 1.19, 5.746], [6.284, 1.343, 9.822], [5.652, 2.505, 7.379], [5.456, 7.254, 9.583], [6.933, 6.572, 9.799], [8.812, 4.054, 11.548], [0.326, 8.301, 8.371], [9.438, 7.265, 11.662], [5.387, 7.601, 7.979], [7.51, 8.94, 6.913], [6.326, 10.401, 12.217], [3.289, 5.763, 12.793], [2.685, 3.723, 7.714], [7.8, 0.941, 7.503], [1.229, 3.503, 10.762], [9.202, 10.196, 5.357], [5.894, 1.26, 11.435], [0.176, 9.542, 5.689], [8.452, 6.842, 12.907], [9.549, 5.746, 5.609], [2.954, 1.211, 10.932], [8.371, 5.206, 12.647], [5.148, 8.707, 5.718], [6.307, 1.23, 8.151], [0.181, 9.492, 7.303], [1.532, 8.963, 10.916], [4.896, 4.174, 11.58], [9.487, 8.092, 9.201], [4.266, 6.313, 10.158], [7.363, 5.208, 9.045], [5.132, 10.328, 5.974], [4.629, 7.629, 15.28], [1.743, 5.409, 5.774], [5.978, 4.854, 8.216], [2.381, 4.623, 10.68], [0.517, 6.892, 7.581], [3.331, 1.691, 9.449], [3.748, 5.291, 11.314], [0.481, 6.482, 6.007], [0.49, 7.967, 5.221], [2.345, 2.781, 5.288], [3.814, 0.568, 5.428], [7.935, 9.302, 10.761], [1.603, 8.588, 9.322], [10.468, 4.309, 11.388], [2.765, 4.144, 6.144], [6.256, 7.944, 6.649], [7.992, 4.251, 10.165], [5.475, 8.521, 10.614], [8.501, 5.274, 7.886], [4.319, 1.315, 11.696], [6.557, 0.323, 5.311], [7.849, 10.387, 6.242], [6.662, 8.912, 11.66], [0.026, 9.602, 11.104], [1.267, 0.123, 5.117], [0.958, 2.787, 9.331], [5.297, 0.058, 7.6], [2.272, 2.344, 8.459], [1.971, 1.234, 7.33], [5.749, 4.013, 6.825], [7.004, 6.656, 6.03], [9.339, 8.588, 10.718], [10.169, 2.33, 23.266], [9.974, 0.345, 19.226], [7.423, 4.122, 20.092], [10.233, 2.866, 15.642], [7.359, 2.665, 17.972], [3.771, 4.078, 23.692], [2.329, 7.577, 22.171], [4.92, 5.827, 23.259], [3.403, 4.015, 18.228], [1.842, 2.221, 11.627], [4.912, 7.72, 19.421], [10.167, 5.829, 23.274], [6.169, 5.828, 21.674], [6.211, 0.576, 23.64], [0.704, 2.019, 19.533], [4.933, 4.427, 19.522], [9.02, 7.58, 23.701], [9.363, 7.18, 14.218], [9.023, 0.586, 23.7], [4.696, 2.345, 18.12], [9.02, 4.077, 23.696], [4.918, 9.324, 23.264], [8.557, 0.926, 17.949], [0.919, 9.322, 21.689], [7.127, 0.771, 19.948], [8.829, 4.32, 18.537], [10.009, 8.192, 16.78], [0.962, 4.08, 23.639], [7.525, 7.618, 20.035], [9.9, 2.53, 17.87], [10.332, 3.935, 19.843], [3.447, 9.326, 21.877], [9.856, 6.195, 18.686], [7.059, 7.688, 12.681], [3.064, 9.134, 19.376], [8.698, 2.33, 21.877], [0.963, 0.579, 23.639], [7.584, 7.579, 22.167], [2.192, 0.411, 20.022], [3.771, 7.577, 23.691], [10.17, 9.328, 23.276], [6.094, 6.063, 19.554], [8.697, 9.331, 21.89], [3.443, 5.827, 21.875], [9.836, 9.321, 15.098], [0.926, 2.328, 21.683], [2.393, 4.207, 20.114], [2.476, 9.259, 17.559], [0.917, 5.832, 21.687], [3.45, 2.326, 21.882], [6.212, 4.084, 23.639], [6.057, 2.592, 19.533], [3.772, 0.575, 23.695], [6.295, 9.348, 19.526], [2.096, 2.474, 18.286], [7.091, 5.523, 17.949], [0.462, 4.47, 14.707], [7.585, 0.58, 22.172], [1.979, 7.5, 19.999], [8.696, 5.83, 21.886], [6.211, 7.574, 23.635], [1.077, 5.634, 19.626], [7.582, 4.08, 22.167], [8.419, 1.446, 13.534], [4.918, 2.327, 23.271], [9.366, 0.411, 16.258], [6.172, 2.334, 21.689], [9.08, 4.536, 16.539], [0.961, 7.579, 23.649], [6.172, 9.323, 21.682], [2.333, 4.077, 22.166], [2.334, 0.576, 22.168], [3.803, 2.934, 13.761], [3.992, 5.769, 14.877], [8.718, 2.506, 11.87], [1.909, 6.791, 14.984], [5.803, 4.568, 14.116], [2.161, 1.339, 14.004], [3.246, 0.896, 17.171], [1.869, 5.374, 17.792], [7.717, 9.52, 18.124], [3.623, 0.197, 15.176], [1.05, 6.111, 13.079], [2.926, 8.711, 15.35], [9.525, 8.463, 18.866], [4.684, 10.262, 18.905], [8.038, 2.557, 15.106], [0.233, 6.112, 16.324], [4.417, 4.599, 16.576], [1.556, 2.045, 15.902], [8.589, 10.004, 13.723], [6.729, 4.125, 16.131]]}, "run_times": ["melt and quench of 2 cells with the learned potential PET-MAD, 64 runs (164 atoms): 2,525 to 8,018 s each on 4 vCPUs (AMD EPYC, Intel Xeon).", "r²SCAN relaxation in VASP, 128 runs (164 atoms): 1,011 to 12,956 s each on 16 vCPUs (AMD EPYC, Intel Xeon).", "HSE06 single point in VASP, 4 runs (164 atoms): 1,352 to 2,880 s each on 16 vCPUs (AMD EPYC)."]}